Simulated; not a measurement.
{"formula": "TaTe4I", "space_group": "P-1", "property": "band gap under pressure", "method": {"name": "r²SCAN+rVV10, from cells of slightly less and more volume with the shape and atoms relaxed, at 0 K", "program": "dft", "known_error": "In our tests of r²SCAN on nine mostly stiff crystals without moments, the gap's dE/d ln V was on average 1.0 eV from the measured one and its dE/dP 7 meV per GPa, though a soft crystal's error per GPa can be many times that."}, "notes": ["Its molecules, chains or layers are only weakly bound to one another, so the modulus, and any slope per GPa, is rough.", "The slopes leave out spin–orbit coupling, which can change them."], "caution": "Some of these results are doubtful; see the notes after them.", "values": {"gap_slope_with_pressure_meV_per_GPa": -24.3, "gap_slope_with_log_volume_eV": 0.47, "least_direct_gap_slope_with_log_volume_eV": 0.31, "hydrostatic_bulk_modulus_GPa": 19.2}, "structure": {"cell": {"a": 6.729, "b": 7.918, "c": 8.568, "alpha": 112.53, "beta": 102.53, "gamma": 101.03}, "sites": [["Ta", "2i", 0.2495, 0.0013, 0.4989], ["Te", "2i", 0.0315, 0.8773, 0.7069], ["Te", "2i", 0.1198, 0.3288, 0.6704], ["Te", "2i", 0.3836, 0.8568, 0.1916], ["Te", "2i", 0.4614, 0.7483, 0.5751], ["I", "2i", 0.2489, 0.4004, 0.0728]], "relaxed_in": "r²SCAN+rVV10", "starting_structure": "a calculated one from the Materials Project"}, "ground_state": {"method": "r²SCAN+rVV10", "program": "dft", "energy_above_hull_meV_per_atom": 0, "band_gap_eV": 0.44, "band_gap_with_spin_orbit_eV": 0.36, "magnetic_order": "none"}, "notes_on_the_results": {"notes": ["With 2% less and more volume (steps of 0.02 in ln V), and the shape and atoms relaxed, the pressure changes by +0.41 and −0.35 GPa, which is a bulk modulus of 19.2 GPa. Each 1% of volume changes a by 0.14%, b by 0.32% and c by 0.69%, and the angles too.", "The r²SCAN+rVV10 gap changes by −10 meV when squeezed and by +8 meV when stretched, so dE/d ln V is 0.47 eV and dE/dP is −24.3 meV per GPa.", "The least direct gap changes by −9 meV when squeezed and by +3 meV when stretched, so its dE/d ln V is 0.31 eV and its dE/dP is −16.1 meV per GPa. The two sides differ, so that slope is rough.", "A slope of under 1 eV in the volume is within the method's error, so even its sign is unsure.", "The remaining notes are on the crystal's structure and ground state.", "In r²SCAN+rVV10, a gap as narrow as this crystal's is often half the real one, or less."]}, "run_times": {"this_property": ["r²SCAN+rVV10 relaxation in a fixed cell, 11 runs (12 atoms, 120 k-points): from 20 s (3 steps) to 52 s (6 steps) on 16 vCPUs (AMD EPYC), summing to 6.8 min.", "r²SCAN+rVV10 single point with band energies, 3 runs (12 atoms, bands at 79 k-points): from 17 s (80 k-points) to 18 s (72 k-points) on 16 vCPUs (AMD EPYC), summing to 52 s.", "Together these used 2.0 vCPU-hours."]}}